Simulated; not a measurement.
{"formula": "Mg2AuGe", "space_group": "P4/mmm", "property": "electric field gradients and quadrupole couplings", "method": {"name": "r²SCAN", "program": "dft", "known_error": "These runs use's own PAW data, which differ from the ground state's."}, "notes": ["The gradients are for atoms at rest. Vzz is the tensor's principal value of largest size. A coupling is the size of eQVzz/h, for the isotope's tabulated quadrupole moment Q (Stone, IAEA, INDC(NDS)-0833, 2021).", "Spin–orbit coupling is left out, which can move the gradients at and beside Au. In our tests it moved some heavy elements' by next to nothing, and Bi's in Bi₂Se₃ by over half."], "caution": "Some of these results are doubtful; see the notes after them.", "structure": {"cell": {"a": 3.234, "c": 6.989}, "sites": [["Mg", "2g", 0, 0, 0.2369], ["Au", "1c", 0.5, 0.5, 0], ["Ge", "1d", 0.5, 0.5, 0.5]], "relaxed_in": "r²SCAN", "starting_structure": "a calculated one from the Alexandria database"}, "values": {"sites": {"Mg": {"Vzz_1e21_V_per_m2": 0.13, "asymmetry": 0.0, "isotope": "25Mg", "quadrupole_coupling_size_MHz": 0.63, "highest_NQR_line_MHz": 0.189}, "Au": {"Vzz_1e21_V_per_m2": 8.51, "asymmetry": 0.0, "Vzz_axis": "along c", "isotope": "197Au", "quadrupole_coupling_size_MHz": 112, "highest_NQR_line_MHz": 56.2}, "Ge": {"Vzz_1e21_V_per_m2": -4.12, "asymmetry": 0.0, "isotope": "73Ge", "quadrupole_coupling_size_MHz": 19.5, "highest_NQR_line_MHz": 3.26}}}, "ground_state": {"method": "r²SCAN", "program": "dft", "energy_above_hull_meV_per_atom": 118, "magnetic_order": "none"}, "notes_on_the_results": {"notes": ["By Löwdin's projections in the DFT code, Au's d orbitals hold 9.82 electrons, and dxy + dx²−y² − (dxz + dyz)/2 − dz² is 0.00, with z along the axis of Vzz. These counts move charge from anions to cations, so they compare only between sites with like neighbours, and to about 0.03 electron. A positive imbalance makes Vzz more positive, but uneven p orbitals, which aren't counted, often outweigh it.", "The gradient at Au is less sure than the known error says. Those of linear gold(I) were 11 to 38% too small, and those of square-planar gold(III) up to 1.9 mm/s off, most of all where the measured one is near zero.", "At Mg and Ge, a coarser mesh of k-points may change the gradient by up to a quarter, or by 0.04 × 10²¹ V/m² where it is small."]}, "run_times": {"this_property": ["r²SCAN single point with electric field gradients (4 atoms, 13,750 k-points): 53 s on 4 vCPUs (Intel Xeon).", "r²SCAN single point with electric field gradients on a coarser k-mesh as a check (4 atoms, 5,184 k-points): 24 s on 4 vCPUs (Intel Xeon).", "r²SCAN single point (4 atoms, 2,800 k-points): 17 s on 4 vCPUs (AMD EPYC).", "Together these used 6.3 vCPU-minutes."]}}